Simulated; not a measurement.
{"formula": "MnV2O6", "space_group": "P-31m", "property": "magnetocrystalline anisotropy and orbital moments", "method": {"name": "r²SCAN with spin–orbit coupling, in the projected form, by second variation", "program": "dft", "known_error": "On insulators with first-row d³ or high-spin d⁵ ions in our tests, it missed the measured anisotropy by up to 0.35 meV per magnetic atom. On eight of those in the DFT code, second variation missed by up to 0.13 meV, which was half of that crystal's measured value, and gave the wrong sign for one with a tiny anisotropy. r²SCAN has no unique form for spins that can tilt. On 60 random magnets with small cells, in the DFT code but with older PAW data and coarser k-meshes, the spin–orbit part in its multicollinear form, which we trust less, differed from the projected form's by a median of 21%, and had the other sign for 6. In the projected form, second variation came within 10% of self-consistent runs for 56 of the 58 of those that had both."}, "notes": ["In the calculated order, spins are opposed in all of the Mn–Mn pairs at 4.51 Å and in none at 4.85 Å. The real crystal's pattern can be another.", "Spin–orbit coupling is added to the collinear state by second variation. In r²SCAN the spin moments within atomic spheres are Mn ±3.94 μB. This calculation leaves out the U, so its moments and gap differ from the ground state's. Without spin–orbit coupling, and on a rough k-mesh, the gap is about 0.8 eV.", "The anisotropy is for 0 K, and includes the dipolar energy. We haven't tested the orbital moments against measurements.", "The remaining notes are on the crystal's structure and ground state.", "In our tests on oxides of divalent Mn or Ni, the gap in r²SCAN with a U was mostly too narrow, by up to 1.8 eV.", "r²SCAN+U can choose the wrong magnetic order, or give one to a crystal that really has none."], "caution": "Some of these results are doubtful; see the notes after them.", "values": {"anisotropy_constant_MJ_per_m3": -0.17, "anisotropy_energy_meV_per_magnetic_atom": -0.095, "easy_plane_at_right_angles_to": "c", "direction_is_clear_of_the_known_error": false, "orbital_moments_μB": {"spins along c": {"Mn": -0.004}, "spins along [1 −1 0]": {"Mn": -0.005}}}, "structure": {"cell": {"a": 4.855, "c": 4.514}, "sites": [["Mn", "1a", 0, 0, 0], ["V", "2d", "1/3", "2/3", 0.5], ["O", "6k", 0.358, 0, 0.2726]], "relaxed_in": "r²SCAN+U (U = 1.7 eV on Mn and 1 eV on V)", "starting_structure": "a calculated one from the Open Quantum Materials Database"}, "ground_state": {"method": "r²SCAN+U", "program": "dft", "energy_above_hull_meV_per_atom": 75, "magnetic_order": "antiferromagnetic"}, "notes_on_the_results": {"notes": ["The spins come out lying in the plane at right angles to c. Along c they cost 0.095 meV per magnetic atom more, so K = −0.166 MJ/m³. In our tests on insulators semilocal functionals have missed by as much as this K, so which direction is easiest is in some doubt.", "In meV per magnetic atom, the energy along [1 −1 0] less that along c is made of −0.019 from spin–orbit coupling in second variation and −0.076 from the dipolar fields between the atoms (without a sample's shape). Half the change in each element's spin–orbit energy is Mn −0.017, V −0.010, O +0.008. That splits what two elements cause together equally between them, and would add up to the first part if second order were exact.", "Orbital moments are means over a site's atoms, projected on orthogonalised (Löwdin) atomic orbitals, in second variation, and positive where parallel to the atom's spin.", "The dipolar part is summed over the spin density of the run without spin–orbit coupling. It leaves out each atom's field on itself, taking an atom to be all the points that lie nearest to it. With touching spheres as the atoms, it would be −0.077 meV per magnetic atom, in place of −0.076.", "In its projected form, r²SCAN sees the spin density only along the direction that is being tested, so a tilt of the spins away from that direction has no exchange field.", "The finest k-mesh has 864 points, with a smearing of 0.05 eV. The directions are compared by their free energies at that smearing. The PAW data and the cutoff, of 594 eV, are the defaults of the DFT code.", "The remaining notes are on the crystal's structure and ground state.", "The crystal lies 75 meV per atom above another structure of this formula, a measured one (COD 2002874) in space group C2/m."]}, "run_times": {"this_property": ["r²SCAN single point, 2 runs (18 atoms, spin-polarised): 14 s (75 k-points) and 14 s (108 k-points) on 4 vCPUs (Intel Xeon).", "NumPy and SciPy, dipolar sum over the spin density: 11 s on 4 vCPUs (Intel Xeon).", "r²SCAN single point with force-theorem magnetic anisotropy, continued from the converged state (18 atoms, 108 k-points, 864-point k-mesh for the non-self-consistent bands, spin-polarised): 2.0 min on 4 vCPUs (Intel Xeon).", "Together these used 10 vCPU-minutes."]}}